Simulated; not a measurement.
{"formula": "V4Pd5", "space_group": "I4/mmm", "property": "magnetic ground state among collinear orders", "method": {"name": "r²SCAN", "program": "dft", "known_error": "On metals of V to Ni other than oxides and halides in our tests, it told rightly whether a magnet has a net moment or is an antiferromagnet in 82 of 96, made strong magnets' net moments 14% too large on average, and gave moments to 13 of 22 that have no magnetic order. Its competing phases and elements may have used one too. Put on one zero, their energies agreed within 0.13 meV per atom in nine of ten, but about one magnetic run in fifty ended in another state."}, "notes": ["The moments are spins alone, and a site's is that within a sphere whose radius is about 0.4 of its atom's shortest bond.", "A label such as Pd2 counts that element's sites, in the structure's order.", "r²SCAN can give a metal moments that are too large, or that the real one lacks, and can choose the wrong order.", "r²SCAN's large moments on V made several metals' volumes over 5% too large in our tests."], "caution": "Some of these results are doubtful; see the notes after them.", "values": {"magnetic_order": "antiferromagnetic", "kind_of_order_is_decided_in_this_method": true, "net_moment_μB_per_formula_unit": 0.0, "site_moments_μB": {"V": [1.53, -1.53], "Pd2": [0.06, -0.06, 0.0]}, "list_of_orders": [{"order": "the ground state's order (spins opposed in 3/5 of the V–V pairs at 2.71 Å, all at 3.81 Å, half at 3.92 Å and half at 4.76 Å)", "energy_meV_per_magnetic_atom": -67}, {"order": "spins opposed in 3/5 of the V–V pairs at 2.71 Å, none at 3.81 Å, half at 3.92 Å and all at 4.76 Å", "energy_meV_per_magnetic_atom": -57}, {"order": "spins opposed in 3/5 of the V–V pairs at 2.71 Å, none at 3.81 Å, half at 3.92 Å and none at 4.76 Å", "energy_meV_per_magnetic_atom": -50}, {"order": "parallel spins", "energy_meV_per_magnetic_atom": 0}]}, "structure": {"cell": {"a": 8.263, "c": 3.806}, "sites": [["V", "8i", 0.3355, 0, 0], ["Pd", "2a", 0, 0, 0], ["Pd", "8h", 0.3318, 0.3318, 0]], "relaxed_in": "r²SCAN", "starting_structure": "a calculated one from the Alexandria database"}, "ground_state": {"method": "r²SCAN", "program": "dft", "energy_above_hull_meV_per_atom": 42}, "notes_on_the_results": {"notes": ["By their coarse meshes of k-points, the list's energies can be several meV off.", "Spins are opposed in 3/5 of the V–V pairs at 2.71 Å and in all at 3.81 Å.", "This is the lowest state found from 21 collinear starts. The list's distances and energies, per V, are from rougher runs with fewer k-points, on one structure close to the final one. With the two compared states relaxed and with the full k-points, this state lies 47 meV per V below parallel spins. The list leaves out further states, from +9.5 up.", "By our own fit to the orders' energies, the couplings compete. So a non-collinear order, which this search leaves out, is likely to be lower.", "In its magnetic order, a distortion shifts atoms by up to 0.02 Å, which is averaged out in the structure that is given."]}}